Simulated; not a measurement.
{"formula": "WFeNiIr", "space_group": "I-4m2", "property": "electric field gradients and quadrupole couplings", "method": {"name": "r²SCAN", "program": "our DFT code", "known_error": "These runs use our DFT code's usual PAW data, as the ground state did."}, "notes": ["The gradients are for atoms at rest. Vzz is the tensor's principal value of largest size. A coupling is the size of eQVzz/h, for the isotope's tabulated quadrupole moment Q (Stone, IAEA, INDC(NDS)-0833, 2021).", "Spin–orbit coupling is left out, which can move the gradients at and beside W and Ir. In our tests it moved some heavy elements' by next to nothing, and Bi's in Bi₂Se₃ by over half.", "We haven't compared a gradient at W with measurement, so the known error doesn't cover it.", "The gradients are those of the magnetic state, whose order, uneven filling of the orbitals or slight distortion can give a site a gradient or an asymmetry that the structure's symmetry forbids. Where it makes a site's atoms differ, the largest is given. An NQR line leaves out the hyperfine field of that order, which would split it.", "The remaining notes are on the crystal's structure and ground state.", "r²SCAN puts the magnetic metals Cr, Fe and Co too low in energy beside many of their compounds, so one that has been made can seem unstable, most of all where that element is among its competing phases.", "r²SCAN can give a metal moments that are too large, or that the real one lacks, and can choose the wrong order."], "caution": "Some of these results are doubtful; see the notes after them.", "structure": {"cell": {"a": 3.723, "c": 7.53}, "sites": [["W", "2a", 0, 0, 0], ["Fe", "2b", 0, 0, 0.5], ["Ni", "2c", 0, 0.5, 0.25], ["Ir", "2d", 0, 0.5, 0.75]], "relaxed_in": "r²SCAN", "starting_structure": "a calculated one from the Alexandria database"}, "values": {"sites": {"W": {"Vzz_1e21_V_per_m2": 0.73, "asymmetry": 0.0}, "Fe": {"Vzz_1e21_V_per_m2": 3.7, "asymmetry": 0.0}, "Ni": {"Vzz_1e21_V_per_m2": -1.45, "asymmetry": 0.0, "isotope": "61Ni", "quadrupole_coupling_size_MHz": 5.7, "highest_NQR_line_MHz": 2.85}, "Ir": {"Vzz_1e21_V_per_m2": -10.4, "asymmetry": 0.0, "Vzz_axis": "along c", "isotope": "191Ir", "quadrupole_coupling_size_MHz": 206, "highest_NQR_line_MHz": 103}}}, "ground_state": {"method": "r²SCAN", "program": "our DFT code", "energy_above_hull_meV_per_atom": 64, "magnetic_order": "ferromagnetic"}, "notes_on_the_results": {"notes": ["By Löwdin's projections in our DFT code, Ir's d orbitals hold 7.96 electrons, and dxy + dx²−y² − (dxz + dyz)/2 − dz² is +0.07, with z along the axis of Vzz. These counts move charge from anions to cations, so they compare only between sites with like neighbours, and to about 0.03 electron. A positive imbalance makes Vzz more positive, but uneven p orbitals, which aren't counted, often outweigh it.", "The gradient at Ir is less sure than the known error says.", "The gradient at Ni is less sure than the known error says. In our repeats of gradients over 0.3 × 10²¹ V/m² that passed our other checks, our DFT code's and VASP's sizes differed by over a quarter at 17 of 48 sites of Ni, against 4% of the sites of most other elements.", "At W, Fe and Ni, a coarser mesh of k-points may change the gradient by up to a quarter, or by 0.04 × 10²¹ V/m² where it is small."]}, "run_times": {"this_property": ["Our DFT code, r²SCAN single point with electric field gradients (4 atoms, 21,296 k-points, spin-polarised): 62 s on 16 vCPUs (Intel Xeon).", "Our DFT code, r²SCAN single point with electric field gradients on a coarser k-mesh as a check (4 atoms, 7,776 k-points, spin-polarised): 1.9 min on 4 vCPUs (Intel Xeon).", "Our DFT code, r²SCAN single point (4 atoms, 3,888 k-points, spin-polarised): 2.3 min on 4 vCPUs (AMD EPYC).", "Together these used 33 vCPU-minutes."]}}